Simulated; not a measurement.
{"formula": "MoO2", "space_group": "P4_2/mnm", "property": "magnetic ordering temperature, exchange couplings and magnons", "method": {"name": "r²SCAN linear response, with a classical Monte Carlo", "program": "The DFT code and UppASD 6.0.2"}, "notes": ["These values belong to the calculated collinear order, which may well not be the real one, and another order would have others.", "The spins are turned slightly, with all the electrons free to relax, and the energy is mapped on E = −Σ J e·e over pairs of unit vectors, so a positive J favours parallel spins.", "The response leaves out the U with which the crystal was relaxed.", "The Curie–Weiss temperature is much rougher than an ordering temperature, and can have the wrong sign where couplings compete.", "A coupling's neighbours are the number of such pairs that an atom of its first site has, on average.", "The remaining notes are on the crystal's structure and ground state.", "r²SCAN+U can choose the wrong magnetic order, or give one to a crystal that really has none."], "caution": "Some of these results are doubtful; see the notes after them.", "structure": {"cell": {"a": 4.654, "c": 3.202}, "sites": [["Mo", "2a", 0, 0, 0], ["O", "4f", 0.3034, 0.3034, 0]], "relaxed_in": "r²SCAN+U (U = 2.7 eV on Mo)", "starting_structure": "a calculated one from the Materials Project"}, "values": {"curie_temperature_K": 488, "mean_field_temperature_K": 763, "curie_weiss_temperature_K": 763, "model_keeps_the_order": true, "magnon_bandwidth_meV": 384, "spin_wave_stiffness_meV_Å2": 142, "exchange_stiffness_pJ_per_m": 3.3, "mean_spins_with_what_they_induce_μB": {"Mo": 2.0}, "chief_couplings": [{"pair": "Mo–Mo", "distance_Å": 3.2, "neighbours": 2, "J_meV": 15.9}, {"pair": "Mo–Mo", "distance_Å": 3.66, "neighbours": 8, "J_meV": 25.8}, {"pair": "Mo–Mo", "distance_Å": 5.82, "neighbours": 8, "J_meV": -0.9}, {"pair": "Mo–Mo", "distance_Å": 6.4, "neighbours": 2, "J_meV": -1.4}, {"pair": "Mo–Mo", "distance_Å": 6.58, "neighbours": 2, "J_meV": -6.7}, {"pair": "Mo–Mo", "distance_Å": 6.58, "neighbours": 2, "J_meV": -2.9}, {"pair": "Mo–Mo", "distance_Å": 7.32, "neighbours": 4, "J_meV": -1.6}, {"pair": "Mo–Mo", "distance_Å": 7.32, "neighbours": 4, "J_meV": -0.2}]}, "ground_state": {"method": "r²SCAN+U", "program": "dft", "energy_above_hull_meV_per_atom": 0, "magnetic_order": "ferromagnetic"}, "notes_on_the_results": {"notes": ["An oxide or a halide without a gap is often a false metal, whose couplings can be far from the real crystal's.", "In this calculation it is a metal.", "All of one atom's couplings add up to: Mo +197 meV. The model fades them out between 12 and 24 Å, and each sum is of the faded ones, though the chief couplings are given whole.", "In the model this order is stable against every small turn, so no spiral, canting or other order lies lower.", "The magnons are from linear spin-wave theory without anisotropy. Their stiffness is the geometric mean of three principal values that run from 130 to 170 meV Å². The higher magnons would be broadened by the electrons' spin flips.", "The response is on a k-mesh of 1,458 points, with a smearing of 0.1 eV.", "A metal's distant couplings converge slowly. In our test on 142 metals of up to 16 atoms, by the force theorem, a k-mesh 1.5 times as fine, with the couplings faded out by 36 Å, changed the mean-field temperature by a median 1%. It changed those stiffnesses and magnon speeds that we would give as values by a median 3%, and one in ten by over 14%, and it reversed the order's stability against small turns in 9 of the metals.", "The remaining notes are on the crystal's structure and ground state.", "One compound that might be among its lowest competing phases, Mo₄O₁₁ (from the Materials Project, space group Pna2_1, with 60 atoms in its primitive cell), went uncalculated, so the energy above the hull may be too low.", "Learned potentials relaxed some other structures of this formula and put them higher, and DFT didn't calculate them, so one may still be lower.", "The crystal comes out as a metal with its U, which suits insulators: a U favours moments, and an order of charges or orbitals that would open a gap can be missed.", "A U works against bonds between atoms of Mo or W, and favours moments in their place: in our tests with r²SCAN, it removed the pairs of MoO₂'s measured structure, and took the real La₂Mo₂O₇ from 9 to 67 meV per atom above the hull. Here such atoms have moments and lie near enough to bond, so those moments, the structure and any gap may be false, and the crystal may seem more stable than it is."]}, "run_times": {"this_property": ["r²SCAN single point (6 atoms, 192 k-points, spin-polarised, light settings): 8 s on 4 vCPUs (Intel Xeon).", "r²SCAN single point with exchange couplings (6 atoms, 1,458 k-points, spin-polarised): 4.5 min on 4 vCPUs (Intel Xeon).", "UppASD, classical Heisenberg Monte Carlo temperature scan with the model's ground state and spin waves (2 spins and 1,654 couplings per cell, supercells of some thousands of spins): 7.9 min on 2 vCPUs (AMD EPYC).", "Together these used 34 vCPU-minutes."]}}